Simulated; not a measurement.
{"formula": "Rb2AgVS4", "space_group": "Fddd", "property": "formation and cohesive energy", "units": {"formation energy": "eV per atom", "cohesive energy": "eV per atom"}, "notes": ["The measured volume is a single paper's, mostly at room temperature, and other papers' can differ from it by 1 or 2%.", "These energies are for 0 K, without zero-point motion, and without spin–orbit coupling unless their method names it.", "The starting structure is a measured one from the Crystallography Open Database, with 16 atoms in the primitive cell.", "A method without structure_from relaxed the crystal itself. Its time sums all of its runs on this crystal, with any search of magnetic orders. A method with structure_from starts from that ground state, whose runs its time leaves out, and so does one with relaxed_again_from, which then relaxes the crystal by its own method. Runs on elements and free atoms, which many crystals share, are mostly left out too. Machines differ, so like runs' times can differ severalfold. K-points are counted before symmetry."], "calculated": {"the local density approximation": [{"method": "LDA", "program": "our DFT code", "notes": ["Its PAW files were made for PBE, and in tests two programs' LDA formation energies typically differed by 0.01 eV per atom, and by 0.02 in oxides."], "values": {"formation energy": -0.992}, "volume_above_measured_percent": -10.0, "vCPU_hours": 0.11, "longest_run": "Our DFT code, LDA single point with band energies (16 atoms, 20 k-points, bands at 22 k-points): 23 s on 4 vCPUs (AMD EPYC)"}], "GGAs": [{"method": "BLYP", "program": "our DFT code", "values": {"formation energy": -1.078}, "volume_above_measured_percent": 14.7, "vCPU_hours": 0.14, "longest_run": "Our DFT code, BLYP single point with band energies (16 atoms, 20 k-points, bands at 45 k-points): 36 s on 4 vCPUs (AMD EPYC)"}, {"method": "PBE", "program": "VASP 6.6.1", "values": {"formation energy": -0.975}, "volume_above_measured_percent": 5.8}, {"method": "PBE", "program": "our DFT code", "values": {"formation energy": -0.981}, "volume_above_measured_percent": 5.7, "vCPU_hours": 0.15, "longest_run": "Our DFT code, PBE single point with band energies (16 atoms, 20 k-points, bands at 46 k-points): 40 s on 4 vCPUs (AMD EPYC)"}, {"method": "PBEsol", "program": "our DFT code", "values": {"formation energy": -0.968}, "volume_above_measured_percent": -3.2, "vCPU_hours": 0.14, "longest_run": "Our DFT code, PBEsol single point with band energies (16 atoms, 20 k-points, bands at 43 k-points): 37 s on 4 vCPUs (AMD EPYC)"}, {"method": "PBEsol", "program": "VASP 6.6.1", "values": {"formation energy": -0.964}, "volume_above_measured_percent": -2.9}, {"method": "revPBE", "program": "our DFT code", "values": {"formation energy": -0.959}, "volume_above_measured_percent": 14.6, "vCPU_hours": 0.17, "longest_run": "Our DFT code, revPBE single point with band energies (16 atoms, 20 k-points, bands at 45 k-points): 38 s on 4 vCPUs (AMD EPYC)"}, {"method": "RPBE", "program": "our DFT code", "values": {"formation energy": -0.963}, "volume_above_measured_percent": 16.6, "vCPU_hours": 0.15, "longest_run": "Our DFT code, RPBE single point with band energies (16 atoms, 20 k-points, bands at 40 k-points): 32 s on 4 vCPUs (AMD EPYC)"}], "GGAs with dispersion forces": [{"method": "BEEF-vdW", "program": "VASP 6.6.1", "values": {"formation energy": -1.011}, "volume_above_measured_percent": 7.9}, {"method": "optB86b-vdW", "program": "VASP 6.6.1", "values": {"formation energy": -1.024}, "volume_above_measured_percent": -2.8}, {"method": "optB88-vdW", "program": "VASP 6.6.1", "values": {"formation energy": -1.073}, "volume_above_measured_percent": -1.3}, {"method": "PBE+D3", "program": "our DFT code", "values": {"formation energy": -0.962}, "volume_above_measured_percent": -3.2, "vCPU_hours": 0.15, "longest_run": "Our DFT code, PBE+D3 single point with band energies (16 atoms, 20 k-points, bands at 43 k-points): 38 s on 4 vCPUs (AMD EPYC)"}, {"method": "rev-vdW-DF2", "program": "VASP 6.6.1", "values": {"formation energy": -1.016}, "volume_above_measured_percent": -2.4}, {"method": "revPBE+D3", "program": "our DFT code", "values": {"formation energy": -0.922}, "volume_above_measured_percent": -3.5, "vCPU_hours": 0.13, "longest_run": "Our DFT code, revPBE+D3 single point with band energies (16 atoms, 20 k-points, bands at 30 k-points): 30 s on 4 vCPUs (AMD EPYC)"}, {"method": "rVV10", "program": "VASP 6.6.1", "values": {"formation energy": -1.015}, "volume_above_measured_percent": -1.2}, {"method": "vdW-DF-cx", "program": "VASP 6.6.1", "values": {"formation energy": -1.0}, "volume_above_measured_percent": -3.0}, {"method": "vdW-DF2", "program": "VASP 6.6.1", "values": {"formation energy": -1.131}, "volume_above_measured_percent": 7.6}, {"method": "vdW-DF3-opt2", "program": "VASP 6.6.1", "values": {"formation energy": -1.016}, "volume_above_measured_percent": -4.2}], "meta-GGAs": [{"method": "LAK", "program": "VASP 6.6.1", "values": {"formation energy": -1.156}, "volume_above_measured_percent": 2.7, "notes_on_the_results": {"notes": ["Its formation energy is from bcc Rb (space group Im-3m), fcc Ag (space group Fm-3m), bcc V (space group Im-3m, antiferromagnetic in LAK, unlike the real metal) and orthorhombic S₈ (space group Fddd)."]}}, {"method": "MS2", "program": "VASP 6.6.1", "values": {"formation energy": -1.017}, "volume_above_measured_percent": 0.8}, {"method": "revTPSS", "program": "VASP 6.6.1", "notes": ["In our tests this functional took one or more elements, which it isn't run on, to energies that seem too low by over 0.1 eV per atom. A compound could do the same."], "values": {"formation energy": -0.958}, "volume_above_measured_percent": 2.8}, {"method": "r²SCAN", "program": "our DFT code", "values": {"formation energy": -1.135, "cohesive energy": 3.74}, "volume_above_measured_percent": 1.4, "vCPU_hours": 0.24, "longest_run": "Our DFT code, r²SCAN single point (16 atoms, 20 k-points, spin-polarised): 61 s on 4 vCPUs (Intel Xeon)"}, {"method": "r²SCAN", "program": "VASP 6.6.1", "values": {"formation energy": -1.139, "cohesive energy": 3.73}, "volume_above_measured_percent": 1.6}, {"method": "r²SCAN", "program": "ABINIT 10.8.3", "values": {"formation energy": -1.132}, "volume_above_measured_percent": 2.1}, {"method": "r²SCAN+D3", "program": "our DFT code", "values": {"formation energy": -1.12}, "volume_above_measured_percent": -2.5, "vCPU_hours": 0.16, "longest_run": "Our DFT code, r²SCAN+D3 single point with band energies (16 atoms, 20 k-points, bands at 26 k-points): 26 s on 4 vCPUs (AMD EPYC)"}, {"method": "r²SCAN+D4", "program": "our DFT code", "values": {"formation energy": -1.118}, "volume_above_measured_percent": -0.9, "vCPU_hours": 0.14, "longest_run": "Our DFT code, r²SCAN+D4 single point (16 atoms, 120 k-points): 24 s on 4 vCPUs (AMD EPYC)"}, {"method": "r²SCAN+rVV10", "program": "our DFT code", "values": {"formation energy": -1.124, "cohesive energy": 3.88}, "volume_above_measured_percent": -2.6, "vCPU_hours": 0.22, "longest_run": "Our DFT code, r²SCAN+rVV10 single point (16 atoms, 20 k-points, spin-polarised): 69 s on 4 vCPUs (Intel Xeon)"}], "hybrid functionals": [{"method": "B3LYP", "program": "our DFT code", "values": {}, "volume_above_measured_percent": 11.2, "vCPU_hours": 1.6, "longest_run": "Our DFT code, B3LYP single point with band energies (16 atoms, 24 k-points, bands at 2 k-points): 1.9 min on 32 vCPUs (Intel Xeon)"}, {"method": "HSE06", "program": "our DFT code", "values": {"formation energy": -1.069}, "volume_above_measured_percent": 4.3, "vCPU_hours": 0.56, "longest_run": "Our DFT code, r²SCAN single point (16 atoms, 20 k-points, spin-polarised): 61 s on 4 vCPUs (Intel Xeon)", "notes_on_the_results": {"notes": ["Its formation energy is from bcc Rb (space group Im-3m), fcc Ag (space group Fm-3m), bcc V (space group Im-3m, ferromagnetic in the lowest state that our search found in HSE06, unlike the real metal; the moments lower it by about 35 meV per atom) and orthorhombic S₈ (space group Fddd)."]}}, {"method": "HSE06+D3", "program": "our DFT code", "values": {"formation energy": -1.054}, "volume_above_measured_percent": -6.8, "vCPU_hours": 0.62, "longest_run": "Our DFT code, r²SCAN+rVV10 single point (16 atoms, 20 k-points, spin-polarised): 69 s on 4 vCPUs (Intel Xeon)", "notes_on_the_results": {"notes": ["Its formation energy is from bcc Rb (space group Im-3m), fcc Ag (space group Fm-3m), bcc V (space group Im-3m, ferromagnetic in the lowest state that our search found in HSE06+D3, unlike the real metal; the moments lower it by about 35 meV per atom) and orthorhombic S₈ (space group Fddd)."]}}, {"method": "HSEsol", "program": "our DFT code", "values": {"formation energy": -1.067}, "volume_above_measured_percent": -1.8, "vCPU_hours": 1.8, "longest_run": "Our DFT code, HSEsol single point with band energies (16 atoms, 30 k-points, bands at 2 k-points): 3.0 min on 16 vCPUs (Intel Xeon)", "notes_on_the_results": {"notes": ["Its formation energy is from bcc Rb (space group Im-3m), fcc Ag (space group Fm-3m), bcc V (space group Im-3m, ferromagnetic in the lowest state that our search found in HSEsol, unlike the real metal) and orthorhombic S₈ (space group Fddd)."]}}, {"method": "PBE0", "program": "our DFT code", "values": {}, "volume_above_measured_percent": 3.6, "vCPU_hours": 0.72, "longest_run": "Our DFT code, r²SCAN single point (16 atoms, 20 k-points, spin-polarised): 61 s on 4 vCPUs (Intel Xeon)"}, {"method": "r²SCAN0", "program": "our DFT code", "values": {}, "volume_above_measured_percent": 1.6, "vCPU_hours": 0.53, "longest_run": "Our DFT code, r²SCAN single point (16 atoms, 20 k-points, spin-polarised): 61 s on 4 vCPUs (Intel Xeon)"}, {"method": "r²SCANh", "program": "our DFT code", "values": {}, "volume_above_measured_percent": 1.5, "vCPU_hours": 0.89, "longest_run": "Our DFT code, r²SCANh single point with band energies (16 atoms, 24 k-points, bands at 2 k-points): 69 s on 16 vCPUs (Intel Xeon)"}]}, "without_a_value": [{"methods": ["SCAN in VASP"], "why": "Our set-up doesn't run it."}, {"methods": ["AM05 in VASP"], "why": "It ran, and gave no value of this that we count. Its report says: Elemental S couldn't be calculated in AM05, so there is no formation energy."}, {"methods": ["PBE+U in our DFT code"], "why": "It ran, and gave no value of this that we count."}, {"methods": ["r²SCAN-L in VASP"], "why": "Our set-up doesn't run it."}, {"methods": ["OFR2 in VASP"], "why": "Our set-up doesn't run it."}]}